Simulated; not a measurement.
{"material": "amorphous Al₇₅Si₂₅ oxynitride with 11% N", "family": "silicate glasses and oxynitrides", "design": {"base": "Al", "second": "Si", "second_percent": 25, "third": null, "third_percent": 0, "fourth": null, "fourth_percent": 0, "nitrogen": 11}, "nominal_atomic_percent": {"Al": 29.52, "N": 6.67, "O": 53.96, "Si": 9.84}, "method": "One cell of this glass, which learned potentials quenched from the melt and DFT then relaxed. One cell's values scatter about the glass's. Springs kept the hot anions from pairing. So fast a quench leaves more disorder than a real glass has, and the composition may really crystallise or unmix. VASP then calculated the cells in r²SCAN+rVV10 at one k-point, without spin. A cell counts as relaxed if no force is over 0.15 eV/Å. A learned potential proposes how the ions follow a strain or a field, and directions in which it slides are pinned. That can leave one cell's modulus a fifth too high. The moduli are Voigt's averages, an upper bound. Neighbours are counted within 1.32 times the cation's usual distance to its three nearest anions, and their means are over the cations. The mean bond length averages each kind of bond's median. The formation energy is from the elements' crystals and molecules, whose runs had their own cutoff and k-meshes, with no correction. The electrons' responses are plain r²SCAN's. The spectrum is of independent electrons on a finer mesh, with the empty bands raised by HSE06's shift. Tauc's line is fitted where α is 30,000 to 200,000 per cm, and no gap is given where it ends well below the cells' lowest transitions. The index is at 633 nm, from ε∞ in a finite field, with that spectrum's dispersion.", "check_against_measurements": {"summary": "Against measurements on dense films and bulk glasses of oxides and oxynitrides, this method's mean error, and its root-mean-square error in a change, were: density 1% low and 5% (45 cases); Young's modulus 18% low and 21% (29 cases); index 1% high and 3% (34 cases); dielectric constant κ 3% low and 37% (76 cases); Tauc gap 13% low and 23% (31 cases, and 1 with no value). Over amorphous materials of all sorts, they were 1% high and 2% for 50 bond lengths, and 1% high and 13% for 53 coordination numbers. No formation energy or thermal conductivity was compared.", "properties": {"density": {"bar": "met", "least_change_taken_as_resolved": "12%"}, "Young's modulus": {"bar": "missed, with an error in a change of 21% (23% among films), against a bar of 11% and 64% for predicting no change", "least_change_taken_as_resolved": "26%"}, "refractive index": {"bar": "missed, with an error in a change of 4.1% among films, against a bar of 3.5% and 19% for predicting no change", "least_change_taken_as_resolved": "7%"}, "dielectric constant κ": {"bar": "missed, with an error in a change of 37% (45% among films), against a bar of 15% and 90% for predicting no change", "least_change_taken_as_resolved": "57%"}, "Tauc gap": {"bar": "missed, with an error in a change of 23%, against a bar of 9% and 39% for predicting no change", "least_change_taken_as_resolved": "26%"}, "mean bond length": {"bar": "missed, with an error in a change of 2.7% among films, against a bar of 2% and 22% for predicting no change", "least_change_taken_as_resolved": "4%"}, "mean coordination number": {"bar": "missed, with an error in a change of 13% (15% among films), against a bar of 10% and 69% for predicting no change", "least_change_taken_as_resolved": "17%"}}}, "atoms_in_the_cell": {"Al": 30, "N": 6, "O": 56, "Si": 10}, "density_g_per_cm3": 2.993, "youngs_modulus_gpa": 162.423, "mean_coordination": 4.475, "mean_bond_length_angstrom": 1.791, "formation_energy_ev_per_atom": -2.947, "static_dielectric_constant": 6.91, "refractive_index": 1.673, "tauc_gap_ev": 5.663, "bulk_modulus_gpa": 115.843, "shear_modulus_gpa": 64.132, "electronic_dielectric_constant": 2.755, "hse06_gap_between_levels_at_gamma_ev": 5.402, "failures": [], "structure_from_the_learned_potential": {"cubic_cell_side_angstrom": 10.486, "positions_angstrom": {"Al": [[6.153, 0.227, 5.064], [0.499, 8.327, 1.274], [6.879, 2.696, 9.001], [9.023, 3.737, 0.601], [5.73, 2.915, 1.284], [10.326, 3.343, 5.579], [2.528, 4.736, 4.826], [0.824, 6.834, 6.262], [1.653, 0.22, 3.21], [2.431, 7.422, 3.159], [2.071, 5.188, 8.158], [7.055, 5.623, 4.705], [2.754, 9.039, 5.765], [1.773, 2.159, 8.292], [7.744, 2.908, 6.193], [5.142, 8.083, 3.945], [1.46, 10.461, 9.925], [9.781, 7.65, 4.174], [8.198, 7.027, 2.165], [9.356, 0.748, 8.282], [0.41, 9.877, 5.93], [5.492, 7.899, 1.115], [3.39, 1.053, 5.916], [8.706, 0.476, 5.078], [4.655, 5.658, 2.693], [6.935, 10.084, 2.225], [5.304, 3.201, 4.381], [0.554, 3.223, 2.662], [4.567, 6.377, 8.716], [10.019, 3.709, 8.173]], "N": [[9.11, 4.442, 6.631], [3.324, 2.208, 7.286], [4.75, 1.409, 4.598], [3.065, 1.077, 2.252], [1.953, 0.161, 5.105], [7.088, 3.668, 0.188]], "O": [[5.89, 8.98, 5.561], [0.464, 2.59, 7.007], [8.376, 6.364, 3.792], [6.275, 9.476, 0.456], [2.756, 6.378, 9.26], [3.901, 4.773, 8.007], [7.166, 1.165, 6.134], [5.615, 6.317, 4.05], [9.832, 9.463, 4.575], [5.642, 5.921, 1.214], [8.047, 6.138, 0.679], [0.66, 0.65, 8.539], [5.138, 9.778, 3.157], [4.426, 7.661, 10.214], [0.259, 1.336, 2.644], [4.515, 7.475, 7.353], [9.597, 4.02, 2.191], [0.978, 7.023, 4.372], [0.507, 6.18, 8.067], [7.081, 6.246, 6.303], [9.591, 4.73, 9.662], [1.845, 3.348, 1.536], [9.507, 0.119, 6.667], [6.213, 1.229, 9.579], [1.593, 9.038, 2.672], [7.446, 10.482, 3.928], [8.57, 6.707, 8.369], [6.123, 5.767, 9.19], [1.961, 5.448, 6.325], [1.337, 8.509, 6.644], [6.854, 3.828, 4.899], [3.945, 9.943, 6.74], [10.321, 7.461, 10.323], [2.333, 1.487, 10.093], [9.711, 2.106, 0.272], [4.137, 3.984, 5.493], [1.107, 3.672, 4.354], [3.014, 5.59, 3.391], [3.469, 8.026, 4.617], [6.019, 3.246, 7.476], [1.314, 3.779, 8.86], [6.829, 8.16, 2.386], [1.998, 7.149, 1.241], [5.19, 3.874, 2.768], [0.266, 10.13, 0.69], [4.255, 7.545, 2.376], [8.357, 10.232, 9.269], [2.238, 8.97, 9.867], [9.571, 7.086, 5.983], [9.112, 2.239, 4.997], [8.55, 2.433, 8.251], [5.864, 1.342, 2.099], [8.405, 0.254, 1.616], [4.233, 2.964, 0.449], [9.684, 7.897, 2.371], [6.107, 9.4, 8.269]], "Si": [[9.8, 0.861, 1.301], [6.77, 10.205, 9.531], [9.864, 6.381, 9.285], [4.544, 0.802, 2.954], [5.205, 8.872, 7.078], [4.392, 3.493, 7.155], [6.731, 5.376, 0.112], [8.556, 6.101, 6.859], [2.879, 2.27, 0.966], [2.785, 7.563, 10.361]]}}, "structure_relaxed_by_dft": {"cubic_cell_side_angstrom": 10.472, "positions_angstrom": {"Al": [[6.138, 0.224, 5.066], [0.504, 8.325, 1.28], [6.87, 2.685, 8.989], [9.012, 3.729, 0.599], [5.723, 2.913, 1.282], [10.31, 3.343, 5.569], [2.523, 4.727, 4.823], [0.823, 6.826, 6.258], [1.653, 0.222, 3.207], [2.431, 7.407, 3.154], [2.065, 5.177, 8.155], [7.041, 5.618, 4.705], [2.758, 9.024, 5.759], [1.772, 2.155, 8.28], [7.74, 2.906, 6.19], [5.145, 8.067, 3.928], [1.462, 10.447, 9.913], [9.767, 7.644, 4.174], [8.189, 7.022, 2.166], [9.345, 0.742, 8.277], [0.411, 9.869, 5.928], [5.489, 7.887, 1.109], [3.387, 1.058, 5.904], [8.688, 0.474, 5.072], [4.643, 5.644, 2.682], [6.922, 10.069, 2.225], [5.298, 3.204, 4.378], [0.552, 3.233, 2.652], [4.555, 6.361, 8.707], [10.008, 3.709, 8.161]], "N": [[9.094, 4.442, 6.621], [3.328, 2.196, 7.287], [4.741, 1.414, 4.585], [3.057, 1.087, 2.245], [1.953, 0.162, 5.1], [7.086, 3.66, 0.189]], "O": [[5.895, 8.947, 5.541], [0.475, 2.597, 6.994], [8.364, 6.36, 3.795], [6.271, 9.451, 0.455], [2.745, 6.355, 9.262], [3.891, 4.766, 8.001], [7.15, 1.168, 6.13], [5.605, 6.302, 4.038], [9.822, 9.457, 4.567], [5.634, 5.906, 1.208], [8.031, 6.152, 0.669], [0.661, 0.645, 8.525], [5.126, 9.764, 3.152], [4.428, 7.639, 10.195], [0.263, 1.344, 2.636], [4.485, 7.458, 7.34], [9.573, 4.021, 2.19], [0.98, 7.014, 4.369], [0.503, 6.174, 8.059], [7.062, 6.249, 6.301], [9.572, 4.728, 9.653], [1.837, 3.366, 1.519], [9.489, 0.121, 6.661], [6.198, 1.213, 9.545], [1.6, 9.029, 2.664], [7.43, 10.468, 3.927], [8.554, 6.711, 8.366], [6.118, 5.75, 9.163], [1.954, 5.436, 6.321], [1.341, 8.501, 6.637], [6.845, 3.829, 4.902], [3.962, 9.934, 6.719], [10.317, 7.465, 10.31], [2.324, 1.49, 10.079], [9.698, 2.102, 0.264], [4.125, 3.979, 5.489], [1.107, 3.668, 4.345], [3.009, 5.577, 3.389], [3.469, 8.022, 4.6], [6.018, 3.25, 7.473], [1.304, 3.771, 8.862], [6.814, 8.148, 2.396], [1.986, 7.13, 1.249], [5.186, 3.865, 2.762], [0.266, 10.116, 0.688], [4.247, 7.528, 2.365], [8.352, 10.206, 9.261], [2.25, 8.961, 9.865], [9.557, 7.089, 5.981], [9.099, 2.236, 4.992], [8.54, 2.424, 8.242], [5.862, 1.331, 2.077], [8.391, 0.255, 1.617], [4.233, 2.969, 0.438], [9.673, 7.89, 2.372], [6.112, 9.357, 8.252]], "Si": [[9.787, 0.86, 1.301], [6.762, 10.175, 9.514], [9.848, 6.38, 9.281], [4.538, 0.804, 2.941], [5.206, 8.839, 7.06], [4.384, 3.485, 7.153], [6.724, 5.365, 0.102], [8.541, 6.101, 6.854], [2.874, 2.281, 0.959], [2.783, 7.544, 10.357]]}}, "run_times": ["melt and quench on the learned potential PET-MAD-S 1.6 (with VASP's single points, to correct its pressure), 6 runs (99 to 104 atoms): 6,031 to 8,947 s each on 4 vCPUs (AMD EPYC).", "r²SCAN+rVV10 relaxation in VASP, 6 runs (99 to 104 atoms): 223 to 362 s each on 16 vCPUs (AMD EPYC, Intel Xeon).", "r²SCAN response to a field in VASP, 4 runs (99 to 104 atoms): 355 to 1,108 s each on 16 vCPUs (AMD EPYC, Intel Xeon).", "r²SCAN+rVV10 force constants in VASP, 4 runs (99 to 104 atoms): 479 to 690 s each on 16 vCPUs (AMD EPYC).", "r²SCAN+rVV10 elastic constants in VASP, 6 runs (99 to 104 atoms): 486 to 830 s each on 16 vCPUs (AMD EPYC, Intel Xeon).", "HSE06 levels in VASP, 4 runs (99 to 104 atoms): 98 to 134 s each on 16 vCPUs (AMD EPYC).", "r²SCAN optical spectrum in VASP, 4 runs (99 to 104 atoms): 293 to 528 s each on 16 vCPUs (AMD EPYC, Intel Xeon)."]}